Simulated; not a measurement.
{"formula": "La2Co2O7", "space_group": "I-4", "property": "relaxed structure and formation energy", "method": {"name": "r²SCAN+U (U = 2.3 eV on Co)", "program": "dft", "known_error": "On oxides and halides with a U in our tests, it missed measured formation enthalpies by 0.03 eV per atom and volumes by 1% on average. Its competing phases and elements may have used any of our builds. Put on one zero, their energies agreed within 0.13 meV per atom in nine of ten, but about one magnetic run in fifty ended in another state."}, "notes": ["A learned potential took the relaxation's first steps, and DFT finished it. No distortion of lower symmetry was looked for, except any that an order of spins or orbitals brings, so the crystal may be unstable against one.", "The hull is built from a list of measured and predicted phases of these elements, in the same method. Most of those were relaxed by a learned potential and then loosely by DFT, which in a few left the potential's cell as it was.", "The energies of the metals with a U, and of O₂, F₂ and Cl₂, each have a shift that is fitted to measured formation enthalpies.", "A label such as O1 counts that element's sites, in the structure's order.", "The formation energy is relative to double hcp La, Co's fitted energy and O₂'s fitted energy.", "Its gap is called direct or indirect in the zone of the magnetic cell, which is twice as large as the crystal's primitive cell and folds its bands.", "In our tests on oxides, the gap in r²SCAN with a U missed measured ones by 0.5 eV on average, and was about as often too wide as too narrow.", "r²SCAN+U can choose the wrong magnetic order, or give one to a crystal that really has none.", "With a U, an order of the d orbitals can distort a crystal far more than it really does."], "caution": "Some of these results are doubtful; see the notes after them.", "values": {"formation_energy_eV_per_atom": -2.134, "energy_above_hull_meV_per_atom": 188, "band_gap_eV": 0.2, "gap_is_direct": true, "least_direct_gap_eV": 0.2, "density_g_per_cm3": 6.0, "volume_Å3_per_atom": 12.77, "magnetic_order": "antiferromagnetic", "kind_of_order_is_decided_in_this_method": true, "net_moment_μB_per_formula_unit": 0.0, "dimensions_of_bonding": 3, "is_polar": false, "nearest_neighbours_Å": {"Co–O": 1.79, "La–O": 2.25}, "neighbours": {"La": "8 O at 2.25 to 2.76 Å", "Co": "6 O at 1.79 to 2.24 Å [CoO₆ octahedron, uneven bonds, angles 84 to 97°]", "O1 and O2": "4 La at 2.25 Å", "O3 and O4": "2 Co at 1.99 to 2.02 Å (131 to 134° apart) and 2 La at 2.55 to 2.61 Å", "O5 and O6": "2 Co (1 at 1.79 to 1.81 and 1 at 2.13 to 2.24 Å) (132 to 138° apart) and 2 La at 2.49 to 2.76 Å"}, "shortest_distances_of_other_pairs_Å": {"La–Co": 3.54, "Co–Co": 3.6, "La–La": 3.66}, "lowest_mixture_of_other_formulas": [{"formula": "La2O2(O2)", "space_group": "C2/m", "share_of_atoms": 0.545, "formation_energy_eV_per_atom": -3.24, "structure_is_by_analogy": true}, {"formula": "Co3O4", "space_group": "Fd-3m", "share_of_atoms": 0.424, "formation_energy_eV_per_atom": -1.309, "structure_is_from": "the Materials Project"}, {"formula": "O2", "share_of_atoms": 0.03}], "energy_above_that_mixture_meV_per_atom": 188}, "structure": {"cell": {"a": 7.33, "c": 10.46}, "sites": [["La", "8g", 0.0158, 0.2491, 0.1258], ["Co", "8g", 0.0017, 0.2529, 0.6289], ["O", "2a", 0, 0, 0], ["O", "2c", 0, 0.5, 0.25], ["O", "4e", 0, 0, 0.2951], ["O", "4f", 0, 0.5, 0.5504], ["O", "8g", 0.1835, 0.2081, 0.5191], ["O", "8g", 0.1946, 0.7032, 0.7285]], "relaxed_in": "r²SCAN+U (U = 2.3 eV on Co)", "before_relaxation": {"source": "a guess, made by putting other elements into a known structure and scaling its cell", "space_group": "Fd-3m", "origin_choice": 2, "cell": {"a": 10.187}, "sites": [["La", "16c", 0, 0, 0], ["Co", "16d", 0.5, 0.5, 0.5], ["O", "8a", 0.125, 0.125, 0.125], ["O", "48f", 0.4197, 0.125, 0.125]]}}, "notes_on_the_results": {"notes": ["The crystal's relaxation began in space group Fd-3m with 22 atoms in the primitive cell, and didn't keep that symmetry.", "Through its 8 O, La shares edges with 6 La and 6 Co. Through its 6 O, Co shares edges with 6 La, and corners with 6 Co (Co–O–Co 131 to 138°).", "Another structure of this formula, one built by analogy in space group P1, is level with the crystal, and has nearly the same volume.", "Against the structure on which the magnetic orders were first compared, the lowest one's relaxation shifts atoms by up to 0.12 Å.", "Occupations of the d shells' natural orbitals, out of 1 for each spin, with U = 2.3 eV on Co: Co, majority 1.00 × 2, 0.99, 0.97, 0.75 and minority 0.99, 0.48, 0.29, 0.24, 0.21.", "The electrons with a U may settle in several states, and this is the lowest that a search found in this cell. The orbitals with a U have less symmetry than the starting structure, and the atoms were free to follow."]}, "run_times": {"relaxation_and_ground_state": ["The learned potential PET-OMat, first guess at the structure, which DFT may not use (22 atoms): 8 s on 4 vCPUs (Intel Xeon).", "r²SCAN+U single point, 17 runs (spin-polarised): from 17 s to 3.4 min (both of those: 22 atoms, 4×4×4 k-mesh) on 4 vCPUs, summing to 19 min.", "r²SCAN+U single point, 9 runs (light settings): from 8 s (22 atoms, 5×5×5 k-mesh) to 95 s (44 atoms, 60 k-points, spin-polarised) on 16 vCPUs, summing to 4.8 min.", "r²SCAN+U search for the lowest filling of the orbitals, 5 runs (spin-polarised, light settings): from 47 s (44 atoms, 4 k-points) to 43 min (22 atoms, 2×2×2 k-mesh) on 4 vCPUs, summing to 59 min.", "r²SCAN+U relaxation, 8 runs (spin-polarised): from 11 s (22 atoms, 75 k-points, 3 steps) to 4.7 min (44 atoms, 72 k-points, 10 steps) on 16 vCPUs (AMD EPYC), summing to 9.7 min.", "r²SCAN+U single point (22 atoms, 4×4×4 k-mesh, spin-polarised): 40 s on 4 vCPUs (Intel Xeon).", "r²SCAN+U single point with band energies, 2 runs (44 atoms, 72 k-points, spin-polarised): 74 s (bands at 15 k-points) and 1.8 min (bands at 92 k-points) on 16 vCPUs (AMD EPYC).", "Together these used 9.9 vCPU-hours."]}}